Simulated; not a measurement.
{"formula": "Na4U3NpN8", "space_group": "R-3m", "property": "relaxed structure and formation energy", "method": {"name": "r²SCAN", "program": "dft", "known_error": "On compounds of Pa to Cm in our tests, with or without rVV10, it missed over 50 measured formation enthalpies by 0.07 to 0.08 eV per atom and 147 volumes by 2.2% on average. Its competing phases and elements may have used any of our builds."}, "notes": ["A learned potential took the relaxation's first steps, and DFT finished it. No distortion of lower symmetry was looked for, except any that an order of spins or orbitals brings, so the crystal may be unstable against one.", "The values with spin–orbit coupling rest on a further run, with no atom moved and the spins started along c. All the others leave it out. With Pa to Cm we haven't tested the coupling's effect on the formation energy against measurement, and it can differ much between functionals and between programs.", "In our tests the cohesive energies of Th to Cm missed by up to 1 eV per atom.", "A label such as Na1 counts that element's sites, in the structure's order.", "The formation energy is relative to bcc Na, α-U, α-Np and N₂ molecules.", "Our list of phases has no other structure of this formula, so none was compared.", "A partly filled 5f shell has several states in r²SCAN, and a calculation can end in one that is up to 0.1 eV per atom above the lowest, with another gap and another ranking of the magnetic orders. In our tests against measurement, r²SCAN bound U₂N₃ too strongly, by 0.12 to 0.15 eV per atom, though it had UN's formation energy right.", "The moments on uranium and neptunium are the spins alone, without the orbital moment, which opposes the spin and is usually as large or larger. The real moments on uranium and neptunium, and their order, may be quite different, or they may vanish.", "Uranium and neptunium have no stable isotopes, so this crystal is radioactive.", "Its two gaps alone don't show whether spin–orbit coupling has inverted the bands.", "With spin–orbit coupling a gap in r²SCAN is usually too narrow, unless the bands are inverted, so it needn't be nearer the real one than the gap without.", "r²SCAN can choose the wrong magnetic order, or give one to a crystal that really has none."], "caution": "Some of these results are doubtful; see the notes after them.", "structure": {"cell": {"a": 7.035, "c": 16.824}, "sites": [["Na", "3a", 0, 0, 0], ["Na", "9e", 0.5, 0, 0], ["U", "9d", 0.5, 0, 0.5], ["Np", "3b", 0, 0, 0.5], ["N", "6c", 0, 0, 0.2288], ["N", "18h", 0.1604, 0.8396, 0.1059]], "relaxed_in": "r²SCAN", "before_relaxation": {"source": "a calculated one from the Alexandria database", "space_group": "R-3m", "cell": {"a": 7.019, "c": 17.02}, "sites": [["Na", "3a", 0, 0, 0], ["Na", "9e", 0.5, 0, 0], ["U", "9d", 0.5, 0, 0.5], ["Np", "3b", 0, 0, 0.5], ["N", "6c", 0, 0, 0.2275], ["N", "18h", 0.1625, 0.8375, 0.1066]]}}, "values": {"formation_energy_eV_per_atom": -1.237, "energy_above_hull_meV_per_atom": 7, "cohesive_energy_eV_per_atom": 5.2, "band_gap_eV": 0.33, "density_g_per_cm3": 7.98, "volume_Å3_per_atom": 15.02, "magnetic_order": "ferromagnetic", "kind_of_order_is_decided_in_this_method": false, "net_moment_μB_per_formula_unit": 5.0, "formation_energy_with_spin_orbit_eV_per_atom": -1.274, "band_gap_with_spin_orbit_eV": 0.16, "dimensions_of_bonding": 3, "is_polar": false, "nearest_neighbours_Å": {"U–N": 2.24, "Np–N": 2.34, "Na–N": 2.64}, "neighbours": {"Na1": "6 N at 2.64 Å [NaN₆ octahedron, angles 80 to 100°]", "Na2": "6 N (2 at 2.69 and 4 at 2.73 Å) [NaN₆ octahedron, angles 81 to 99°]", "U": "6 N (4 at 2.24 and 2 at 2.28 Å), 6 Na at 3.46 Å, 4 U at 3.52 Å and 2 Np at 3.52 Å [UN₆ octahedron, angles 78 to 102°]", "Np": "6 N at 2.34 Å, 6 Na at 3.46 Å and 6 U at 3.52 Å [NpN₆ octahedron, angles 78 to 102°]", "N1": "3 U at 2.28 Å and 3 Na at 2.69 Å", "N2": "2 U at 2.24 Å, 1 Np at 2.34 Å and 3 Na (1 at 2.64 and 2 at 2.73 Å)"}, "shortest_distances_of_other_pairs_Å": {"Na–Na": 3.52}, "lowest_mixture_of_other_formulas": [{"formula": "NaUN2", "space_group": "R-3m", "share_of_atoms": 0.75, "formation_energy_eV_per_atom": -1.274, "structure_is_from": "Alexandria"}, {"formula": "NaNpN2", "space_group": "C2/m", "share_of_atoms": 0.25, "formation_energy_eV_per_atom": -1.157, "structure_is_from": "OQMD"}], "energy_above_that_mixture_meV_per_atom": 7}, "notes_on_the_results": {"notes": ["The hull is built from a list of measured and predicted phases of these elements, in the same method. Most of those were relaxed by a learned potential and then loosely by DFT, which in a few left the potential's cell as it was. Where a further search of such a phase's structure and magnetic order ended lower and lowers the hull, that result counts.", "Opposed spins lay about as low or lower in the rougher runs, and that order may not have been relaxed in the structure by which parallel spins then gained, so the kind of order isn't decided.", "Through its 6 N, Na1 shares edges with 6 Na and 6 U, and corners with 6 Np. Through its 6 N, Na2 shares edges with 6 Na, 4 U and 2 Np, and corners with 6 U. Through its 6 N, U shares edges with 6 Na, 4 U and 2 Np, and corners with 6 Na. Through its 6 N, Np shares edges with 6 Na and 6 U, and corners with 6 Na.", "A distortion to a lower symmetry strains the crystal by up to 0.3% and shifts atoms by up to 0.06 Å, which is averaged out in the structure that is given. Before that averaging, 2/3 of U has 6 N (2 at 2.24 and 4 at 2.29 Å) and 1/3 has 6 N (4 at 2.19 and 2 at 2.27 Å).", "Whether the band gap is direct is left open, since the calculated cell is nearly 4 copies of a smaller one, whose bands it folds together. r²SCAN puts the filled 5f levels of uranium and neptunium too high and the empty ones too low, so the real gap may be much wider than r²SCAN's."]}, "run_times": {"relaxation_and_ground_state": ["The learned potential PET-OMat, first guess at the structure, which DFT may not use (16 atoms): 7 s on 4 vCPUs (Intel Xeon).", "r²SCAN single point, 7 runs (16 atoms): from 19 s (5×5×5 k-mesh, light settings) to 76 s (4×4×4 k-mesh, spin-polarised, light settings) on 4 vCPUs (AMD EPYC), summing to 5.1 min.", "r²SCAN single point, 18 runs (spin-polarised): from 23 s (16 atoms, 196 k-points, light settings) to 34 min (32 atoms, 512 k-points) on 16 vCPUs, summing to 72 min.", "r²SCAN relaxation, 4 runs (spin-polarised): from 1.8 min (16 atoms, 243 k-points, 7 steps) to 45 min (32 atoms, 512 k-points, 2 steps) on 16 vCPUs, summing to 79 min.", "r²SCAN single point with band energies, 3 runs (16 atoms, spin-polarised): from 51 s (48 k-points, bands at 18 k-points) to 2.5 min (168 k-points, bands at 151 k-points) on 16 vCPUs (AMD EPYC), summing to 5.0 min.", "r²SCAN+SOC single point with band energies, 2 runs (16 atoms, 48 k-points): 7.5 min (bands at 18 k-points) and 21 min (with a search for the band edges over many further k-points) on 16 vCPUs (AMD EPYC).", "Together these used 49 vCPU-hours."]}}